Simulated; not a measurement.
{"formula": "MnS", "space_group": "F-43m", "property": "the electronic and static permittivities, Born charges and optical vibrations at Γ", "method": {"name": "the dielectric response, starting from the crystal as relaxed in r²SCAN+D3", "program": "our DFT code", "run_in": "PBEsol+U", "as_run": ["Perturbation theory here doesn't take r²SCAN+D3 with spin, so the crystal was relaxed again in PBEsol+U, with a U of 3.9 eV on Mn. Its cell is then 5.6% larger, and its gap on the k-mesh is 2.82 eV."], "in_general": "Perturbation theory gives the electronic permittivity and Born charges, without dispersion corrections. Where it can't take the ground state's functional, the crystal is relaxed in another. Harmonic vibrations give the ions' part. Against measurements, r²SCAN's electronic permittivity was typically 5% off (HSE06's 2%), at worst 31% high or 66% low, and the top frequency 3%. Across 120 crystals, r²SCAN's static permittivity was typically 4% off below 20, and 21% above. Our DFT code gives the electrons' response and force constants. A repeat uses VASP. Our own scripts take slopes where VASP gives only forces or Berry phases, impose symmetry and sum rules, find the modes, and apply Gonze and Lee's formulas.", "caveats": ["In our tests on other crystals, without a U, PBEsol's electronic permittivity was typically 10% above measurement, and more at narrow gaps."]}, "notes": ["Our DFT code calculated the response to a field and the vibrations at Γ by perturbation theory in PBEsol+U, for the relaxed crystal, in its magnetic order and averaged over that order's domains."], "values": {"electronic_permittivity": 5.39, "static_permittivity": 7.9, "refractive_index": 2.321, "birefringence": 0, "lowest_optical_vibration_at_Γ_in_cm⁻¹": 284, "highest_vibration_at_Γ_without_the_longitudinal_shift_in_cm⁻¹": 284, "highest_vibration_at_Γ_with_the_longitudinal_shift_in_cm⁻¹": 343}, "structure": {"cell": {"a": 5.504}, "sites": [["Mn", "4a", 0, 0, 0], ["S", "4c", 0.25, 0.25, 0.25]], "relaxed_in": "r²SCAN+D3", "starting_structure": "a measured one from the Crystallography Open Database"}, "notes_on_the_results": {"notes": ["Perturbation theory here doesn't take r²SCAN+D3 with spin, so the crystal was relaxed again in PBEsol+U, with a U of 3.9 eV on Mn. Its cell is then 5.6% larger, and its gap on the k-mesh is 2.82 eV. In our tests on other crystals, without a U, PBEsol's electronic permittivity was typically 10% above measurement, and more at narrow gaps.", "Electronic permittivity ε∞, with the ions held: 5.39. Well below the gap and above the vibrations, the mean gives a refractive index of 2.321.", "Born charges in e, as means over directions: Mn +1.90, S −1.90.", "Static permittivity, with the ions free and the cell held: 7.85. The ions' part comes from the vibration at 284 cm⁻¹, whose kinetic energy is 63% S and 37% Mn.", "Optical vibrations at Γ, without the longitudinal shift, in cm⁻¹: 284* (×3). Those marked * are infrared-active. With the field that a long polar wave brings, the highest frequency in any direction is 343 cm⁻¹."]}, "run_times": {"this_calculation": ["Our DFT code, PBEsol+U single point, 2 runs (8 atoms, spin-polarised): 10 s (75 k-points) and 17 s (245 k-points) on 4 vCPUs (Intel Xeon).", "Our DFT code, PBEsol+U relaxation (8 atoms, 75 k-points, spin-polarised, 5 steps): 70 s on 4 vCPUs (Intel Xeon).", "Our DFT code, PBEsol+U single point with band energies, 2 runs (8 atoms, 245 k-points, spin-polarised): 21 s (bands at 38 k-points) and 64 s (bands at 3 k-points) on 4 vCPUs (Intel Xeon).", "Our DFT code, PBEsol+U DFPT Γ-point phonons, permittivity and Born charges with their ground state (8 atoms, 75 k-points, 144-point k-mesh for the field's response in a reduced basis, spin-polarised): 3.5 min on 16 vCPUs (Intel Xeon).", "Together these used 68 vCPU-minutes."]}}